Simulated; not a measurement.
{"formula": "K2HgSi4O10", "space_group": "P-1", "property": "electric field gradients and quadrupole couplings", "method": {"name": "r²SCAN", "program": "dft", "known_error": "These runs use's own PAW data, which differ from the ground state's."}, "notes": ["The gradients are for atoms at rest. Vzz is the tensor's principal value of largest size. A coupling is the size of eQVzz/h, for the isotope's tabulated quadrupole moment Q (Stone, IAEA, INDC(NDS)-0833, 2021). A site's number counts its element's sites in the structure's order.", "Spin–orbit coupling is left out, which can move the gradients at and beside Hg. In our tests it moved some heavy elements' by next to nothing, and Bi's in Bi₂Se₃ by over half.", "We haven't compared a gradient at Hg with measurement, so the known error doesn't cover it.", "The remaining notes are on the crystal's structure and ground state.", "The gap in r²SCAN is typically 20 to 30% too narrow, by our tests."], "caution": "Some of these results are doubtful; see the notes after them.", "structure": {"cell": {"a": 7.119, "b": 8.177, "c": 10.411, "alpha": 104.44, "beta": 99.3, "gamma": 114.53}, "sites": [["K", "2i", 0.1616, 0.3062, 0.0044], ["K", "2i", 0.2314, 0.7399, 0.4093], ["Hg", "2i", 0.267, 0.2418, 0.5881], ["Si", "2i", 0.1222, 0.8852, 0.7377], ["Si", "2i", 0.2749, 0.6101, 0.8027], ["Si", "2i", 0.3125, 0.1255, 0.2606], ["Si", "2i", 0.4147, 0.7973, 0.1298], ["O", "2i", 0.0802, 0.119, 0.2025], ["O", "2i", 0.1088, 0.9197, 0.5948], ["O", "2i", 0.1189, 0.6787, 0.7233], ["O", "2i", 0.1691, 0.3813, 0.7418], ["O", "2i", 0.2829, 0.6691, 0.9652], ["O", "2i", 0.2826, 0.9159, 0.1743], ["O", "2i", 0.3407, 0.0515, 0.8646], ["O", "2i", 0.4075, 0.6618, 0.215], ["O", "2i", 0.3918, 0.1703, 0.4234], ["O", "2i", 0.4816, 0.2832, 0.2092]], "relaxed_in": "r²SCAN", "starting_structure": "a guess, made by putting other elements into another crystal's structure, and relaxing or resizing it with learned potentials"}, "values": {"sites": {"K1": {"Vzz_1e21_V_per_m2": 2.09, "asymmetry": 0.6, "isotope": "39K", "quadrupole_coupling_size_MHz": 3.05, "highest_NQR_line_MHz": 1.62}, "K2": {"Vzz_1e21_V_per_m2": 4.28, "asymmetry": 0.4, "isotope": "39K", "quadrupole_coupling_size_MHz": 6.24, "highest_NQR_line_MHz": 3.2}, "Hg": {"Vzz_1e21_V_per_m2": -34.7, "asymmetry": 0.3, "Vzz_axis": "towards a neighbouring O", "isotope": "201Hg", "quadrupole_coupling_size_MHz": 325, "highest_NQR_line_MHz": 165}, "Si1": {"Vzz_1e21_V_per_m2": -3.65, "asymmetry": 0.13}, "Si2": {"Vzz_1e21_V_per_m2": -2.72, "asymmetry": 0.06}, "Si3": {"Vzz_1e21_V_per_m2": -2.64, "asymmetry": 0.18}, "Si4": {"Vzz_1e21_V_per_m2": -4.41, "asymmetry": 0.06}, "O1": {"Vzz_1e21_V_per_m2": 8.08, "asymmetry": 0.27, "isotope": "17O", "quadrupole_coupling_size_MHz": 5.0, "highest_NQR_line_MHz": 1.48}, "O2": {"Vzz_1e21_V_per_m2": -3.88, "asymmetry": 0.84, "isotope": "17O", "quadrupole_coupling_size_MHz": 2.4, "highest_NQR_line_MHz": 0.653}, "O3": {"Vzz_1e21_V_per_m2": 8.02, "asymmetry": 0.28, "isotope": "17O", "quadrupole_coupling_size_MHz": 4.96, "highest_NQR_line_MHz": 1.47}, "O4": {"Vzz_1e21_V_per_m2": 8.06, "asymmetry": 0.77, "isotope": "17O", "quadrupole_coupling_size_MHz": 4.99, "highest_NQR_line_MHz": 1.37}, "O5": {"Vzz_1e21_V_per_m2": 8.43, "asymmetry": 0.23, "isotope": "17O", "quadrupole_coupling_size_MHz": 5.22, "highest_NQR_line_MHz": 1.55}, "O6": {"Vzz_1e21_V_per_m2": 8.3, "asymmetry": 0.36, "isotope": "17O", "quadrupole_coupling_size_MHz": 5.14, "highest_NQR_line_MHz": 1.5}, "O7": {"Vzz_1e21_V_per_m2": 7.78, "asymmetry": 0.37, "isotope": "17O", "quadrupole_coupling_size_MHz": 4.82, "highest_NQR_line_MHz": 1.41}, "O8": {"Vzz_1e21_V_per_m2": 3.83, "asymmetry": 0.84, "isotope": "17O", "quadrupole_coupling_size_MHz": 2.37, "highest_NQR_line_MHz": 0.644}, "O9": {"Vzz_1e21_V_per_m2": 8.62, "asymmetry": 0.46, "isotope": "17O", "quadrupole_coupling_size_MHz": 5.34, "highest_NQR_line_MHz": 1.54}, "O10": {"Vzz_1e21_V_per_m2": 8.77, "asymmetry": 0.23, "isotope": "17O", "quadrupole_coupling_size_MHz": 5.43, "highest_NQR_line_MHz": 1.61}}}, "ground_state": {"method": "r²SCAN", "program": "dft", "energy_above_hull_meV_per_atom": 0, "magnetic_order": "none"}, "notes_on_the_results": {"notes": ["Where the asymmetry is near 1, Vzz's sign and axis say little."]}, "run_times": {"this_property": ["r²SCAN single point with electric field gradients (34 atoms, 96 k-points): 1.7 min on 4 vCPUs (Intel Xeon)."]}}